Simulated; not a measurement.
{"step": "CCHCHCCO* → CCHCHC* + CO*", "face": "Pt(111)", "about": "Part of a network of reactions for the thermal atomic layer deposition of Pt on itself. The slab was cut from the crystal at rev-vdW-DF2's lattice (a = 3.954 Å), and is 6.8 Å thick, with its lowest 50% of atoms held. In rev-vdW-DF2's tests of this slab with Cl, CO and an adatom, a finer k-mesh than the energies' moved an energy of adsorption by up to 0.02 eV (1.5%), a wider cell (where the site was the same) by 0.03 eV (1.7%), and more held layers by 0.04 eV (2.7%), where the percentages are of those energies' mean size.", "method": "Plane-wave PAW DFT in our DFT code. rev-vdW-DF2 made the structures and vibrations, from starts that learned potentials proposed, and r²SCAN+rVV10, optB88-vdW and RPBE are single points on those structures. optB88-vdW is close kin to rev-vdW-DF2, so their agreement shows little, and RPBE has no dispersion, so it binds large fragments too weakly. A star marks what is adsorbed. Each fragment is alone in its cell on a clean face, where a film that grows is crowded and rough. Energies are electronic, with no zero-point energy unless they say so. The slab is Pt76, with its lowest 38 atoms held, in a cell of 1.29 nm² by 22.5 Å, with a dipole correction. Its k-mesh is 2×2 shifted for structures and 3×3 shifted for energies, which are extrapolated from a Gaussian smearing of 0.2 eV. Each energy had a search for lower electronic states. rev-vdW-DF2's also tested for a magnet, and the other methods have spin only where it found one. Wavenumbers are with the slab held still, so by the reduced mass the stretch of a bond to one of its atoms is too low, by up to about half where that atom is much the lighter. Reactants and products are each at their lowest found, and apart, from runs that aren't among those timed here. Atoms count as bonded within 1.22 times the sum of their covalent radii plus 0.1 Å, and hollows of different stacking aren't told apart.", "search": "The learned potential PET-MAD began 18 scans and 40 guesses with the bonds half made, and refined the lowest, which it also tried at 24 other places. Another learned potential climbed from 32 copies of the lowest tops. DFT tried 4 of the lowest paths, and a lower one may exist. Moves between sites and conformers are taken to be faster than the step. One calculator jumped between all these structures, which is the likely cause of any warning on its trajectory's energy.", "known_errors": ["Against 15 barriers of small molecules on Ru, Rh, Ir and NiAl, derived from measurements (three are those of functionals that match molecular beams, one of them RPBE), the mean absolute error was 0.41 eV (46% of the mean size) in rev-vdW-DF2, 0.50 (55%) in r²SCAN+rVV10, 0.35 (39%) in optB88-vdW and 0.16 (18%) in RPBE. On average rev-vdW-DF2 put the 7 from the gas 0.56 eV (77%) too low, the 5 splittings on the surface 0.29 eV (31%) too low and the 3 recombinations 0.28 eV (22%) too high. In rev-vdW-DF2, 29 differences between them of over 0.2 eV (0.87 on average) were 58% off, and 86% had the right sign. So rev-vdW-DF2 missed our pass mark (0.2 eV and 25%, with differences under 50% off and 85% right in sign). RPBE met it. Trends between faces are barely tested. No measured case had a halogen, a precursor or a large ligand, or was on Mo or a silicide.", "A random 162 steps were searched again on PET-MAD alone, about three times as hard and from another seed. In rev-vdW-DF2 its top was over 0.1 eV lower (about 14% of a typical barrier) in 24, and that much higher in 11. Only 10 of the lower ones were converged saddles that lead to the products, and those were at most 0.5 eV lower.", "As a test of the program alone, VASP made r²SCAN+rVV10 single points on the same structures for 1099 steps of smaller fragments without spin. Its barriers differed from our DFT code's by a mean 0.004 eV (0.6% of their mean size), and by at most 0.03."], "outcome": "The top is a saddle that was converged on DFT's forces, with a negative curvature along its mode. DFT relaxations from its two sides gave the structures before and after it. Those could stop at 0.05 eV/Å, so either may be a shelf and no true minimum.", "top_above_the_reactants_eV": {"rev-vdW-DF2": 0.77, "r²SCAN+rVV10": 0.59, "optB88-vdW": 0.93, "RPBE": 0.92, "range": "0.34 eV, 42% of their mean size (0.34 eV without RPBE)"}, "reaction_energy_eV": {"rev-vdW-DF2": -0.71, "r²SCAN+rVV10": -0.96, "optB88-vdW": -0.56, "RPBE": -0.55, "range": "0.41 eV, 59% of their mean size (0.40 eV without RPBE)", "signs": "agree"}, "rates": {"about": "By transition-state theory, at kT/h over the highest in free energy of the top and the two sides, with no tunnelling, diffusion or count of equivalent paths. Where two fragments meet, a constant is per site, and is to be multiplied by both coverages. The adsorbate's atoms vibrate harmonically on a rigid slab, with imaginary modes and those under 50 cm⁻¹ raised to that, which understates the entropy of what is loosely bound.", "°C": [200, 300, 400], "forward": {"rev-vdW-DF2_zero_point_change_to_the_top_eV": -0.05, "rev-vdW-DF2_prefactor_over_the_top_at_300_°C_per_s": "6.0e+12", "log10_rate_constant_per_s": {"rev-vdW-DF2": [5.0, 6.4, 7.4], "r²SCAN+rVV10": [6.9, 8.0, 8.8], "optB88-vdW": [3.4, 5.1, 6.3], "RPBE": [3.4, 5.1, 6.3], "range": [3.5, 2.9, 2.5], "range_without_RPBE": [3.5, 2.9, 2.5]}}, "backward": {"rev-vdW-DF2_zero_point_change_to_the_top_eV": 0.0, "rev-vdW-DF2_prefactor_over_the_top_at_300_°C_per_s": "1.2e+13", "log10_rate_constant_per_s": {"rev-vdW-DF2": [-2.8, 0.0, 1.9], "r²SCAN+rVV10": [-3.6, -0.6, 1.4], "optB88-vdW": [-2.9, -0.1, 1.9], "RPBE": [-2.6, 0.1, 2.0], "range": [1.0, 0.7, 0.6], "range_without_RPBE": [0.8, 0.6, 0.5]}}}, "in_rev-vdW-DF2": {"apart": {"CCHCHCCO*": "C to 3 Pt; C to 2 Pt; C to 1 Pt", "CCHCHC*": "C to 3 Pt (×2); C to 1 Pt (×2)", "CO*": "C to 3 Pt"}, "along_the_path": {"before": {"eV_against_the_top_on_the_structures_mesh": -0.76, "parting_C6–C7_Å": 1.46, "bonded": "C to 3 Pt; C to 1 Pt (×3); C to 2 Pt"}, "top": {"eV_against_the_top_on_the_structures_mesh": 0.0, "parting_C6–C7_Å": 1.92, "bonded": "C to 3 Pt (×2); C to 1 Pt (×3)"}, "after": {"eV_against_the_top_on_the_structures_mesh": -1.22, "parting_C6–C7_Å": 3.25, "bonded": "C to 3 Pt (×2); C to 1 Pt (×2); C to 2 Pt"}}, "at_the_top": {"bonds_to_the_slab_Å": {"C1–Pt(s)": [1.96, 2.01, 2.11], "C2–Pt(s)": [2.21], "C4–Pt(s)": [2.24], "C6–Pt(s)": [2.0, 2.11, 2.19], "C7–Pt(s)": [1.88]}, "own_bonds_Å": {"C1–C2": 1.44, "C2–H3": 1.09, "C2–C4": 1.48, "C4–H5": 1.09, "C4–C6": 1.44, "C6–C7": 1.92, "C7–O8": 1.16}, "bader_charge_e": -0.37, "bader_charges_e": {"C1": -0.24, "C2": -0.03, "H3": 0.09, "C4": -0.01, "H5": 0.09, "C6": -0.27, "C7": 1.05, "O8": -1.06}, "work_function_eV": {"clean": 5.95, "with_it": 5.39}, "d_band_centre_of_the_bonded_atoms_when_clean_eV": -2.18, "largest_move_of_a_slab_atom_Å": 0.34, "wavenumbers_cm-1": "406i 51 162 258 281 371 383 414 433 457 494 520 622 751 787 859 961 1100 1145 1240 1323 1946 3068 3079", "structure_Å": "C1 0.00 0.00 1.11; C2 -0.87 -0.69 2.02; H3 -0.52 -1.33 2.83; C4 -2.24 -0.12 2.07; H5 -2.89 -0.34 2.92; C6 -2.39 1.03 1.23; C7 -3.41 2.39 2.13; O8 -3.48 2.57 3.27; Pt(s) -0.73 -1.67 0.05; Pt(s) -0.86 1.45 0.01; Pt(s) 1.72 0.17 0.19; Pt(s) -3.26 -0.54 0.12; Pt(s) -3.68 2.53 0.27"}}, "run_times": ["a search for a fragment's poses with the learned potential PET-MAD (84 atoms): 824 s on 16 vCPUs (AMD EPYC).", "a search for a step's saddles with the learned potential PET-MAD (84 atoms): 860 s on 16 vCPUs (Intel Xeon).", "rev-vdW-DF2 search for a saddle and its ends in our DFT code, with the learned potential PET-MAD choosing the steps, 2 runs (84 atoms): 1,021 to 1,474 s each on 16 vCPUs (AMD EPYC, Intel Xeon).", "rev-vdW-DF2 relaxation of a slab in our DFT code (76 atoms): 85 s on 16 vCPUs (Intel Xeon).", "rev-vdW-DF2 single point on a slab in our DFT code, with a search for lower electronic states, 3 runs (76 to 84 atoms): 46 to 635 s each on 16 vCPUs (AMD EPYC, Intel Xeon).", "r²SCAN+rVV10 single point on a slab in our DFT code, with a search for lower electronic states, 2 runs (76 to 84 atoms): 208 to 853 s each on 16 vCPUs (AMD EPYC, Intel Xeon).", "optB88-vdW single point on a slab in our DFT code, with a search for lower electronic states, 2 runs (76 to 84 atoms): 71 to 149 s each on 16 vCPUs (AMD EPYC, Intel Xeon).", "RPBE single point on a slab in our DFT code, with a search for lower electronic states, 2 runs (76 to 84 atoms): 57 to 78 s each on 16 vCPUs (AMD EPYC).", "searches for saddles and their ends with a learned potential, and not DFT (84 atoms): 22 s on one shared H100.", "rev-vdW-DF2 force constants of an adsorbate by finite differences in our DFT code, 2 runs (84 atoms): 466 to 1,055 s each on 16 vCPUs (AMD EPYC)."]}